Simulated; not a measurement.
{"material": "amorphous Ge₀.₇Ti₀.₃O₂ on 4H-SiC", "family": "amorphous insulators on GaN and silicon carbide", "design": {"channel": "4H-SiC", "host": "Ge", "guest": "Ti", "share": 0.3, "nitrogen": 0}, "what": "one periodic stack of amorphous Ge₀.₇Ti₀.₃O₂ and 4H-SiC(0001), with two interfaces", "formula": "Ti10C120Ge24H24O80Si120", "method": "Quenched from the melt with the learned potential PET-MAD, and partly relaxed in r²SCAN with the channel's inner planes held. The barriers use this stack's line-up, HSE06 edges for the channel, and dielectric-dependent PBE0 edges for the vibrating glass. The channel is two mirrored halves, whose backs are capped with hydrogen and face each other across a gap.", "check_against_measurements": {"summary": "Barriers for holes were compared with 18 photoemission values from three groups, mostly of simple oxides on GaN. A change of insulator within one group's values was 0.63 eV off, against 1.03 eV for predicting no change, but among the metal oxides alone it was hardly better than predicting no change. Barriers for electrons failed the same check (1.6 eV off, no better than no change), and oxynitrides, the interface's own dipole and the other properties are unchecked.", "properties": {"barrier for holes": {"bar": "missed, with an error in a change of 0.63 eV, where 0.5 was allowed and predicting no change gives 1.03", "least_change_taken_as_resolved": "0.65 eV"}}, "failed": {"barrier for electrons": "an error in a change of 1.63 eV, against a bar of 0.50 and 1.60 for predicting no change"}}, "known_limit": "Against 12 measured cases on GaN and SiC, ten of this method's conduction edges were within about 0.8 eV, as often high as low. MgO's was about 3 eV too low, and that of an oxide of Al and Ti 1.5 eV too high. So a change in the barrier for electrons between insulators was no better than predicting none.", "caveats": ["By our own rule, a cell is partly crystallised if its cations' strongest Bragg peak is over half a perfect crystal's. Glassy ones have 0.15 to 0.4 of it, and some lie between.", "The hybrid's gaps of these glasses can miss those of real films by about 2 eV either way. Silica's is 9.9 eV against a measured 8.9 (Afanas'ev and Stesmans, 2000), and MgO's barriers on GaN are 2.3 eV for holes and 0.1 for electrons, against a measured 1.2 and 2.8 (Supardan and colleagues, 2019)."], "quench_ps": 13.8, "partly_crystallised": false, "strongest_bragg_peak_of_the_cations": 0.256, "barriers_ev": {"electrons": 0.608, "holes": 3.068}, "r2scan_gap_at_one_k_point_ev": 1.761, "largest_force_left_ev_angstrom": 0.112, "structure_from_learned_potential": {"lattice_angstrom": [[9.228, 5.328, 0.0], [-9.228, 5.328, 0.0], [0.0, 0.0, 46.861]], "sites_fractional": [["Si", 0.9947, 0.5109, 0.5875], ["Si", 0.1656, 0.8369, 0.5837], ["Si", 0.9977, 0.0026, 0.5842], ["Si", 0.17, 0.3399, 0.5873], ["Si", 0.3337, 0.6649, 0.586], ["Si", 0.3329, 0.1695, 0.5838], ["Si", 0.4974, 0.5022, 0.5836], ["Si", 0.6632, 0.8332, 0.5832], ["Si", 0.495, 0.9994, 0.584], ["Si", 0.6662, 0.3313, 0.5836], ["Si", 0.8269, 0.6679, 0.5833], ["Si", 0.827, 0.1633, 0.5856], ["C", 0.1661, 0.668, 0.5727], ["C", 0.3313, 0.0021, 0.57], ["C", 0.1652, 0.1708, 0.5722], ["C", 0.3303, 0.5004, 0.5706], ["C", 0.4962, 0.833, 0.5715], ["C", 0.5003, 0.3351, 0.5713], ["C", 0.6633, 0.6681, 0.5701], ["C", 0.8316, 0.0019, 0.5706], ["C", 0.6642, 0.1636, 0.5708], ["C", 0.8304, 0.502, 0.5709], ["C", 0.9975, 0.8348, 0.5713], ["C", 0.9969, 0.3375, 0.5755], ["Si", 0.1665, 0.6663, 0.5317], ["Si", 0.3331, 0.0003, 0.5305], ["Si", 0.1665, 0.1679, 0.5315], ["Si", 0.3324, 0.4999, 0.531], ["Si", 0.4988, 0.8329, 0.5311], ["Si", 0.5001, 0.3336, 0.531], ["Si", 0.666, 0.6668, 0.5305], ["Si", 0.8331, 0.0006, 0.5308], ["Si", 0.6664, 0.1657, 0.5308], ["Si", 0.8332, 0.5003, 0.531], ["Si", 0.9997, 0.8338, 0.531], ["Si", 0.9996, 0.3345, 0.5326], ["C", 0.1667, 0.5, 0.5178], ["C", 0.3333, 0.8333, 0.5178], ["C", 0.1667, 1.0, 0.5178], ["C", 0.3333, 0.3333, 0.5178], ["C", 0.5, 0.6667, 0.5178], ["C", 0.5, 0.1667, 0.5178], ["C", 0.6667, 0.5, 0.5178], ["C", 0.8333, 0.8333, 0.5178], ["C", 0.6667, 1.0, 0.5178], ["C", 0.8333, 0.3333, 0.5178], ["C", 0.0, 0.6667, 0.5178], ["C", 0.0, 0.1667, 0.5178], ["Si", 0.1667, 0.5, 0.4773], ["Si", 0.3333, 0.8333, 0.4773], ["Si", 0.1667, 1.0, 0.4773], ["Si", 0.3333, 0.3333, 0.4773], ["Si", 0.5, 0.6667, 0.4773], ["Si", 0.5, 0.1667, 0.4773], ["Si", 0.6667, 0.5, 0.4773], ["Si", 0.8333, 0.8333, 0.4773], ["Si", 0.6667, 1.0, 0.4773], ["Si", 0.8333, 0.3333, 0.4773], ["Si", 0.0, 0.6667, 0.4773], ["Si", 0.0, 0.1667, 0.4773], ["C", 0.1667, 0.6667, 0.4639], ["C", 0.3333, 0.0, 0.4639], ["C", 0.1667, 0.1667, 0.4639], ["C", 0.3333, 0.5, 0.4639], ["C", 0.5, 0.8333, 0.4639], ["C", 0.5, 0.3333, 0.4639], ["C", 0.6667, 0.6667, 0.4639], ["C", 0.8333, 0.0, 0.4639], ["C", 0.6667, 0.1667, 0.4639], ["C", 0.8333, 0.5, 0.4639], ["C", 0.0, 0.8333, 0.4639], ["C", 0.0, 0.3333, 0.4639], ["Si", 0.1667, 0.6667, 0.4236], ["Si", 0.3333, 0.0, 0.4236], ["Si", 0.1667, 0.1667, 0.4236], ["Si", 0.3333, 0.5, 0.4236], ["Si", 0.5, 0.8333, 0.4236], ["Si", 0.5, 0.3333, 0.4236], ["Si", 0.6667, 0.6667, 0.4236], ["Si", 0.8333, 0.0, 0.4236], ["Si", 0.6667, 0.1667, 0.4236], ["Si", 0.8333, 0.5, 0.4236], ["Si", 0.0, 0.8333, 0.4236], ["Si", 0.0, 0.3333, 0.4236], ["C", 1.0, 0.5, 0.4103], ["C", 0.1667, 0.8333, 0.4103], ["C", 0.0, 0.0, 0.4103], ["C", 0.1667, 0.3333, 0.4103], ["C", 0.3333, 0.6667, 0.4103], ["C", 0.3333, 0.1667, 0.4103], ["C", 0.5, 0.5, 0.4103], ["C", 0.6667, 0.8333, 0.4103], ["C", 0.5, 1.0, 0.4103], ["C", 0.6667, 0.3333, 0.4103], ["C", 0.8333, 0.6667, 0.4103], ["C", 0.8333, 0.1667, 0.4103], ["Si", 1.0, 0.5, 0.3699], ["Si", 0.1667, 0.8333, 0.3699], ["Si", 0.0, 0.0, 0.3699], ["Si", 0.1667, 0.3333, 0.3699], ["Si", 0.3333, 0.6667, 0.3699], ["Si", 0.3333, 0.1667, 0.3699], ["Si", 0.5, 0.5, 0.3699], ["Si", 0.6667, 0.8333, 0.3699], ["Si", 0.5, 1.0, 0.3699], ["Si", 0.6667, 0.3333, 0.3699], ["Si", 0.8333, 0.6667, 0.3699], ["Si", 0.8333, 0.1667, 0.3699], ["C", 0.1667, 0.6667, 0.3564], ["C", 0.3333, 0.0, 0.3564], ["C", 0.1667, 0.1667, 0.3564], ["C", 0.3333, 0.5, 0.3564], ["C", 0.5, 0.8333, 0.3564], ["C", 0.5, 0.3333, 0.3564], ["C", 0.6667, 0.6667, 0.3564], ["C", 0.8333, 0.0, 0.3564], ["C", 0.6667, 0.1667, 0.3564], ["C", 0.8333, 0.5, 0.3564], ["C", 0.0, 0.8333, 0.3564], ["C", 0.0, 0.3333, 0.3564], ["H", 0.1667, 0.6667, 0.3336], ["H", 0.3333, 0.0, 0.3336], ["H", 0.1667, 0.1667, 0.3336], ["H", 0.3333, 0.5, 0.3336], ["H", 0.5, 0.8333, 0.3336], ["H", 0.5, 0.3333, 0.3336], ["H", 0.6667, 0.6667, 0.3336], ["H", 0.8333, 0.0, 0.3336], ["H", 0.6667, 0.1667, 0.3336], ["H", 0.8333, 0.5, 0.3336], ["H", 0.0, 0.8333, 0.3336], ["H", 0.0, 0.3333, 0.3336], ["Si", 0.0045, 0.5025, 0.9997], ["Si", 0.1746, 0.8401, 0.0006], ["Si", 0.0053, 0.0028, 0.0006], ["Si", 0.1746, 0.3394, 0.9987], ["Si", 0.338, 0.6683, 0.9996], ["Si", 0.3384, 0.1693, 0.001], ["Si", 0.5035, 0.5041, 0.9989], ["Si", 0.6735, 0.8388, 0.9988], ["Si", 0.5021, 0.0048, 0.9991], ["Si", 0.6715, 0.3356, 0.0011], ["Si", 0.8448, 0.6699, 0.9981], ["Si", 0.8406, 0.1678, 0.0002], ["C", 0.1712, 0.6699, 0.0128], ["C", 0.338, 0.0035, 0.0148], ["C", 0.1709, 0.1712, 0.013], ["C", 0.3382, 0.503, 0.0138], ["C", 0.5048, 0.8369, 0.012], ["C", 0.5047, 0.3381, 0.0132], ["C", 0.6744, 0.6701, 0.0111], ["C", 0.8376, 0.0014, 0.0142], ["C", 0.6721, 0.1683, 0.013], ["C", 0.8387, 0.5032, 0.0135], ["C", 0.0054, 0.8359, 0.0133], ["C", 0.006, 0.3367, 0.0126], ["Si", 0.1675, 0.6672, 0.0534], ["Si", 0.334, 0.0004, 0.0542], ["Si", 0.1672, 0.1678, 0.0535], ["Si", 0.334, 0.5003, 0.0536], ["Si", 0.5009, 0.834, 0.053], ["Si", 0.5006, 0.3345, 0.0536], ["Si", 0.6682, 0.6673, 0.0527], ["Si", 0.8336, 0.9999, 0.0539], ["Si", 0.6674, 0.1665, 0.0535], ["Si", 0.8344, 0.501, 0.0536], ["Si", 0.0006, 0.8335, 0.0536], ["Si", 0.0013, 0.334, 0.0533], ["C", 0.1667, 0.5, 0.067], ["C", 0.3333, 0.8333, 0.067], ["C", 0.1667, 1.0, 0.067], ["C", 0.3333, 0.3333, 0.067], ["C", 0.5, 0.6667, 0.067], ["C", 0.5, 0.1667, 0.067], ["C", 0.6667, 0.5, 0.067], ["C", 0.8333, 0.8333, 0.067], ["C", 0.6667, 1.0, 0.067], ["C", 0.8333, 0.3333, 0.067], ["C", 0.0, 0.6667, 0.067], ["C", 0.0, 0.1667, 0.067], ["Si", 0.1667, 0.5, 0.1075], ["Si", 0.3333, 0.8333, 0.1075], ["Si", 0.1667, 1.0, 0.1075], ["Si", 0.3333, 0.3333, 0.1075], ["Si", 0.5, 0.6667, 0.1075], ["Si", 0.5, 0.1667, 0.1075], ["Si", 0.6667, 0.5, 0.1075], ["Si", 0.8333, 0.8333, 0.1075], ["Si", 0.6667, 1.0, 0.1075], ["Si", 0.8333, 0.3333, 0.1075], ["Si", 0.0, 0.6667, 0.1075], ["Si", 0.0, 0.1667, 0.1075], ["C", 0.1667, 0.6667, 0.1209], ["C", 0.3333, 0.0, 0.1209], ["C", 0.1667, 0.1667, 0.1209], ["C", 0.3333, 0.5, 0.1209], ["C", 0.5, 0.8333, 0.1209], ["C", 0.5, 0.3333, 0.1209], ["C", 0.6667, 0.6667, 0.1209], ["C", 0.8333, 0.0, 0.1209], ["C", 0.6667, 0.1667, 0.1209], ["C", 0.8333, 0.5, 0.1209], ["C", 0.0, 0.8333, 0.1209], ["C", 0.0, 0.3333, 0.1209], ["Si", 0.1667, 0.6667, 0.1612], ["Si", 0.3333, 0.0, 0.1612], ["Si", 0.1667, 0.1667, 0.1612], ["Si", 0.3333, 0.5, 0.1612], ["Si", 0.5, 0.8333, 0.1612], ["Si", 0.5, 0.3333, 0.1612], ["Si", 0.6667, 0.6667, 0.1612], ["Si", 0.8333, 0.0, 0.1612], ["Si", 0.6667, 0.1667, 0.1612], ["Si", 0.8333, 0.5, 0.1612], ["Si", 0.0, 0.8333, 0.1612], ["Si", 0.0, 0.3333, 0.1612], ["C", 1.0, 0.5, 0.1745], ["C", 0.1667, 0.8333, 0.1745], ["C", 0.0, 0.0, 0.1745], ["C", 0.1667, 0.3333, 0.1745], ["C", 0.3333, 0.6667, 0.1745], ["C", 0.3333, 0.1667, 0.1745], ["C", 0.5, 0.5, 0.1745], ["C", 0.6667, 0.8333, 0.1745], ["C", 0.5, 1.0, 0.1745], ["C", 0.6667, 0.3333, 0.1745], ["C", 0.8333, 0.6667, 0.1745], ["C", 0.8333, 0.1667, 0.1745], ["Si", 1.0, 0.5, 0.2149], ["Si", 0.1667, 0.8333, 0.2149], ["Si", 0.0, 0.0, 0.2149], ["Si", 0.1667, 0.3333, 0.2149], ["Si", 0.3333, 0.6667, 0.2149], ["Si", 0.3333, 0.1667, 0.2149], ["Si", 0.5, 0.5, 0.2149], ["Si", 0.6667, 0.8333, 0.2149], ["Si", 0.5, 1.0, 0.2149], ["Si", 0.6667, 0.3333, 0.2149], ["Si", 0.8333, 0.6667, 0.2149], ["Si", 0.8333, 0.1667, 0.2149], ["C", 0.1667, 0.6667, 0.2284], ["C", 0.3333, 0.0, 0.2284], ["C", 0.1667, 0.1667, 0.2284], ["C", 0.3333, 0.5, 0.2284], ["C", 0.5, 0.8333, 0.2284], ["C", 0.5, 0.3333, 0.2284], ["C", 0.6667, 0.6667, 0.2284], ["C", 0.8333, 0.0, 0.2284], ["C", 0.6667, 0.1667, 0.2284], ["C", 0.8333, 0.5, 0.2284], ["C", 0.0, 0.8333, 0.2284], ["C", 0.0, 0.3333, 0.2284], ["H", 0.1667, 0.6667, 0.2512], ["H", 0.3333, 0.0, 0.2512], ["H", 0.1667, 0.1667, 0.2512], ["H", 0.3333, 0.5, 0.2512], ["H", 0.5, 0.8333, 0.2512], ["H", 0.5, 0.3333, 0.2512], ["H", 0.6667, 0.6667, 0.2512], ["H", 0.8333, 0.0, 0.2512], ["H", 0.6667, 0.1667, 0.2512], ["H", 0.8333, 0.5, 0.2512], ["H", 0.0, 0.8333, 0.2512], ["H", 0.0, 0.3333, 0.2512], ["O", 0.3433, 0.6543, 0.6208], ["O", 0.6209, 0.1914, 0.8687], ["O", 0.8067, 0.1343, 0.6217], ["O", 0.9307, 0.3473, 0.6607], ["O", 0.3716, 0.1511, 0.7696], ["Ge", 0.3255, 0.004, 0.6331], ["O", 0.3464, 0.6193, 0.9083], ["O", 0.7421, 0.461, 0.6632], ["O", 0.8544, 0.1593, 0.9653], ["O", 0.3994, 0.9247, 0.9117], ["O", 0.8094, 0.9257, 0.6693], ["O", 0.6257, 0.1491, 0.6755], ["O", 0.3197, 0.0141, 0.6693], ["O", 0.0285, 0.5267, 0.7654], ["O", 0.3343, 0.1601, 0.6186], ["O", 0.4393, 0.6547, 0.7232], ["Ti", 0.271, 0.7377, 0.8993], ["Ti", 0.5885, 0.4758, 0.6856], ["Ti", 0.5867, 0.0602, 0.8956], ["O", 0.9387, 0.1223, 0.7498], ["O", 0.1856, 0.8554, 0.9655], ["O", 0.4165, 0.4209, 0.7551], ["O", 0.9979, 0.0016, 0.9657], ["Ge", 0.8664, 0.8163, 0.6872], ["O", 0.0088, 0.2034, 0.6929], ["Ti", 0.9606, 0.6692, 0.7882], ["O", 0.3255, 0.0174, 0.823], ["O", 0.4367, 0.4773, 0.6691], ["Ge", 0.2931, 0.8409, 0.8267], ["O", 0.29, 0.5719, 0.7798], ["Ge", 0.9313, 0.9498, 0.8187], ["O", 0.168, 0.4274, 0.7268], ["O", 0.903, 0.7835, 0.8053], ["O", 0.7109, 0.657, 0.6976], ["O", 0.6757, 0.344, 0.9668], ["O", 0.6809, 0.3144, 0.6174], ["O", 0.8143, 0.6703, 0.618], ["Ge", 0.46, 0.0179, 0.69], ["O", 0.8706, 0.6725, 0.9629], ["O", 0.2386, 0.5494, 0.6731], ["O", 0.9018, 0.9374, 0.8557], ["O", 0.6067, 0.4668, 0.8646], ["O", 0.6692, 0.839, 0.6179], ["Ge", 0.8849, 0.162, 0.7818], ["Ti", 0.751, 0.2798, 0.651], ["O", 0.9685, 0.9269, 0.7147], ["O", 0.385, 0.3245, 0.8123], ["O", 0.3655, 0.2046, 0.8662], ["O", 0.9845, 0.5465, 0.6219], ["Ti", 0.1007, 0.4973, 0.8006], ["O", 0.1062, 0.0775, 0.8059], ["O", 0.3391, 0.1606, 0.9665], ["Ge", 0.3485, 0.5072, 0.6393], ["Ti", 0.325, 0.0094, 0.945], ["Ge", 0.0498, 0.6186, 0.7332], ["O", 0.9693, 0.7536, 0.6679], ["O", 0.4773, 0.9981, 0.619], ["Ti", 0.5252, 0.5668, 0.8817], ["O", 0.5198, 0.3356, 0.7122], ["O", 0.2607, 0.7845, 0.8623], ["O", 0.65, 0.9514, 0.8782], ["Ge", 0.852, 0.0069, 0.9496], ["O", 0.1932, 0.3598, 0.9634], ["O", 0.0031, 0.5025, 0.9646], ["O", 0.9835, 0.0059, 0.6192], ["O", 0.2274, 0.5464, 0.8299], ["O", 0.4595, 0.856, 0.6829], ["O", 0.4231, 0.0545, 0.7236], ["O", 0.5886, 0.2617, 0.8191], ["O", 0.1723, 0.8527, 0.6187], ["Ge", 0.3582, 0.2268, 0.9033], ["O", 0.5115, 0.217, 0.9179], ["Ge", 0.4111, 0.6456, 0.818], ["O", 0.193, 0.3581, 0.6223], ["O", 0.8178, 0.0063, 0.8031], ["Ge", 0.0359, 0.1124, 0.7209], ["Ge", 0.6916, 0.3091, 0.9318], ["O", 0.2298, 0.0624, 0.9167], ["Ge", 0.7359, 0.3477, 0.7967], ["O", 0.0281, 0.3058, 0.7995], ["Ge", 0.2909, 0.1358, 0.8032], ["Ge", 0.3368, 0.6921, 0.699], ["Ge", 0.8212, 0.9796, 0.6346], ["Ge", 0.3251, 0.5165, 0.7472], ["O", 0.2223, 0.1801, 0.7218], ["O", 0.4796, 0.637, 0.8528], ["O", 0.5459, 0.6224, 0.7997], ["Ti", 0.3415, 0.5105, 0.9437], ["O", 0.1415, 0.7321, 0.8043], ["O", 0.4394, 0.8238, 0.8141], ["O", 0.9787, 0.7192, 0.7499], ["O", 0.4861, 0.0145, 0.9649], ["O", 0.9628, 0.4881, 0.7068], ["O", 0.3378, 0.6543, 0.9648], ["Ge", 0.7821, 0.9032, 0.8844], ["Ge", 0.3821, 0.1917, 0.7331], ["O", 0.4915, 0.5075, 0.6178], ["O", 0.3866, 0.4031, 0.9087], ["Ge", 0.9551, 0.5996, 0.941], ["O", 0.6885, 0.7216, 0.8952], ["O", 0.8849, 0.0094, 0.9134], ["Ti", 0.0596, 0.396, 0.6923], ["O", 0.817, 0.4766, 0.9176], ["O", 0.9002, 0.4869, 0.8113], ["O", 0.099, 0.688, 0.9168], ["O", 0.7544, 0.2183, 0.7769], ["O", 0.4902, 0.511, 0.9638], ["Ge", 0.5459, 0.2889, 0.8537], ["O", 0.6913, 0.8583, 0.9635], ["Ge", 0.8887, 0.6088, 0.6437], ["O", 0.7265, 0.1722, 0.9208], ["O", 0.2211, 0.7351, 0.7183], ["O", 0.6813, 0.4631, 0.7786], ["Ge", 0.5125, 0.4533, 0.7878]]}, "structure_after_r2scan": {"lattice_angstrom": [[9.228, 5.328, 0.0], [-9.228, 5.328, 0.0], [0.0, 0.0, 46.861]], "sites_fractional": [["Si", 0.9935, 0.5071, 0.5876], ["Si", 0.1647, 0.8336, 0.5841], ["Si", 0.9976, 0.9997, 0.5842], ["Si", 0.1685, 0.3352, 0.5866], ["Si", 0.333, 0.6615, 0.5862], ["Si", 0.3324, 0.167, 0.5838], ["Si", 0.4997, 0.4986, 0.5829], ["Si", 0.6624, 0.8303, 0.5831], ["Si", 0.4949, 0.9973, 0.5841], ["Si", 0.6665, 0.3291, 0.5836], ["Si", 0.8266, 0.6648, 0.5835], ["Si", 0.8268, 0.1607, 0.5856], ["C", 0.1657, 0.6651, 0.5731], ["C", 0.3307, 0.9994, 0.5703], ["C", 0.1646, 0.1675, 0.572], ["C", 0.331, 0.4978, 0.5707], ["C", 0.4954, 0.8306, 0.5718], ["C", 0.5003, 0.3316, 0.571], ["C", 0.6636, 0.6661, 0.57], ["C", 0.8313, 0.9994, 0.5708], ["C", 0.6639, 0.1613, 0.5709], ["C", 0.8302, 0.4996, 0.5709], ["C", 0.9971, 0.8322, 0.5715], ["C", 0.9964, 0.3346, 0.5755], ["Si", 0.1665, 0.6658, 0.5318], ["Si", 0.3329, 0.9998, 0.5306], ["Si", 0.1664, 0.1671, 0.5313], ["Si", 0.3325, 0.4996, 0.531], ["Si", 0.4986, 0.8324, 0.5312], ["Si", 0.5002, 0.3329, 0.5308], ["Si", 0.6661, 0.6665, 0.5304], ["Si", 0.8329, 0.0003, 0.5308], ["Si", 0.6663, 0.1652, 0.5309], ["Si", 0.8331, 0.5, 0.531], ["Si", 0.9996, 0.8332, 0.5311], ["Si", 0.9993, 0.3339, 0.5324], ["C", 0.1667, 0.5, 0.5178], ["C", 0.3333, 0.8333, 0.5178], ["C", 0.1667, 1.0, 0.5178], ["C", 0.3333, 0.3333, 0.5178], ["C", 0.5, 0.6667, 0.5178], ["C", 0.5, 0.1667, 0.5178], ["C", 0.6667, 0.5, 0.5178], ["C", 0.8333, 0.8333, 0.5178], ["C", 0.6667, 1.0, 0.5178], ["C", 0.8333, 0.3333, 0.5178], ["C", 0.0, 0.6667, 0.5178], ["C", 0.0, 0.1667, 0.5178], ["Si", 0.1667, 0.5, 0.4773], ["Si", 0.3333, 0.8333, 0.4773], ["Si", 0.1667, 1.0, 0.4773], ["Si", 0.3333, 0.3333, 0.4773], ["Si", 0.5, 0.6667, 0.4773], ["Si", 0.5, 0.1667, 0.4773], ["Si", 0.6667, 0.5, 0.4773], ["Si", 0.8333, 0.8333, 0.4773], ["Si", 0.6667, 1.0, 0.4773], ["Si", 0.8333, 0.3333, 0.4773], ["Si", 0.0, 0.6667, 0.4773], ["Si", 0.0, 0.1667, 0.4773], ["C", 0.1667, 0.6667, 0.4639], ["C", 0.3333, 0.0, 0.4639], ["C", 0.1667, 0.1667, 0.4639], ["C", 0.3333, 0.5, 0.4639], ["C", 0.5, 0.8333, 0.4639], ["C", 0.5, 0.3333, 0.4639], ["C", 0.6667, 0.6667, 0.4639], ["C", 0.8333, 0.0, 0.4639], ["C", 0.6667, 0.1667, 0.4639], ["C", 0.8333, 0.5, 0.4639], ["C", 0.0, 0.8333, 0.4639], ["C", 0.0, 0.3333, 0.4639], ["Si", 0.1667, 0.6667, 0.4236], ["Si", 0.3333, 0.0, 0.4236], ["Si", 0.1667, 0.1667, 0.4236], ["Si", 0.3333, 0.5, 0.4236], ["Si", 0.5, 0.8333, 0.4236], ["Si", 0.5, 0.3333, 0.4236], ["Si", 0.6667, 0.6667, 0.4236], ["Si", 0.8333, 0.0, 0.4236], ["Si", 0.6667, 0.1667, 0.4236], ["Si", 0.8333, 0.5, 0.4236], ["Si", 0.0, 0.8333, 0.4236], ["Si", 0.0, 0.3333, 0.4236], ["C", 1.0, 0.5, 0.4103], ["C", 0.1667, 0.8333, 0.4103], ["C", 0.0, 0.0, 0.4103], ["C", 0.1667, 0.3333, 0.4103], ["C", 0.3333, 0.6667, 0.4103], ["C", 0.3333, 0.1667, 0.4103], ["C", 0.5, 0.5, 0.4103], ["C", 0.6667, 0.8333, 0.4103], ["C", 0.5, 1.0, 0.4103], ["C", 0.6667, 0.3333, 0.4103], ["C", 0.8333, 0.6667, 0.4103], ["C", 0.8333, 0.1667, 0.4103], ["Si", 1.0, 0.5, 0.3699], ["Si", 0.1667, 0.8333, 0.3699], ["Si", 0.0, 0.0, 0.3699], ["Si", 0.1667, 0.3333, 0.3699], ["Si", 0.3333, 0.6667, 0.3699], ["Si", 0.3333, 0.1667, 0.3699], ["Si", 0.5, 0.5, 0.3699], ["Si", 0.6667, 0.8333, 0.3699], ["Si", 0.5, 1.0, 0.3699], ["Si", 0.6667, 0.3333, 0.3699], ["Si", 0.8333, 0.6667, 0.3699], ["Si", 0.8333, 0.1667, 0.3699], ["C", 0.1667, 0.6667, 0.3564], ["C", 0.3333, 0.0, 0.3564], ["C", 0.1667, 0.1667, 0.3564], ["C", 0.3333, 0.5, 0.3564], ["C", 0.5, 0.8333, 0.3564], ["C", 0.5, 0.3333, 0.3564], ["C", 0.6667, 0.6667, 0.3564], ["C", 0.8333, 0.0, 0.3564], ["C", 0.6667, 0.1667, 0.3564], ["C", 0.8333, 0.5, 0.3564], ["C", 0.0, 0.8333, 0.3564], ["C", 0.0, 0.3333, 0.3564], ["H", 0.1667, 0.6667, 0.3336], ["H", 0.3333, 0.0, 0.3336], ["H", 0.1667, 0.1667, 0.3336], ["H", 0.3333, 0.5, 0.3336], ["H", 0.5, 0.8333, 0.3336], ["H", 0.5, 0.3333, 0.3336], ["H", 0.6667, 0.6667, 0.3336], ["H", 0.8333, 0.0, 0.3336], ["H", 0.6667, 0.1667, 0.3336], ["H", 0.8333, 0.5, 0.3336], ["H", 0.0, 0.8333, 0.3336], ["H", 0.0, 0.3333, 0.3336], ["Si", 0.001, 0.5004, 0.0001], ["Si", 0.1709, 0.837, 0.0012], ["Si", 0.0025, 0.0004, 0.001], ["Si", 0.1707, 0.3367, 0.9995], ["Si", 0.3352, 0.6664, 0.0005], ["Si", 0.3355, 0.1671, 0.0013], ["Si", 0.5, 0.5019, 0.9989], ["Si", 0.6701, 0.8364, 0.9993], ["Si", 0.499, 0.0025, 0.9996], ["Si", 0.6683, 0.3323, 0.0012], ["Si", 0.839, 0.6664, 0.9987], ["Si", 0.8379, 0.1659, 0.0005], ["C", 0.1682, 0.6675, 0.0131], ["C", 0.3353, 0.0015, 0.015], ["C", 0.1685, 0.169, 0.0132], ["C", 0.3355, 0.5009, 0.0142], ["C", 0.5023, 0.8353, 0.0124], ["C", 0.5023, 0.3361, 0.0131], ["C", 0.6704, 0.6679, 0.0114], ["C", 0.8353, 0.9997, 0.0144], ["C", 0.6696, 0.166, 0.0131], ["C", 0.835, 0.5004, 0.0136], ["C", 0.0019, 0.8332, 0.0134], ["C", 0.0029, 0.335, 0.0129], ["Si", 0.1669, 0.6667, 0.0536], ["Si", 0.3336, 0.0001, 0.0543], ["Si", 0.1669, 0.1673, 0.0536], ["Si", 0.3336, 0.4998, 0.0538], ["Si", 0.5005, 0.8338, 0.0532], ["Si", 0.5002, 0.3342, 0.0535], ["Si", 0.6674, 0.6667, 0.0528], ["Si", 0.8333, 0.9996, 0.054], ["Si", 0.667, 0.166, 0.0535], ["Si", 0.8336, 0.5004, 0.0537], ["Si", 0.9999, 0.833, 0.0537], ["Si", 0.0006, 0.3337, 0.0535], ["C", 0.1667, 0.5, 0.067], ["C", 0.3333, 0.8333, 0.067], ["C", 0.1667, 1.0, 0.067], ["C", 0.3333, 0.3333, 0.067], ["C", 0.5, 0.6667, 0.067], ["C", 0.5, 0.1667, 0.067], ["C", 0.6667, 0.5, 0.067], ["C", 0.8333, 0.8333, 0.067], ["C", 0.6667, 1.0, 0.067], ["C", 0.8333, 0.3333, 0.067], ["C", 0.0, 0.6667, 0.067], ["C", 0.0, 0.1667, 0.067], ["Si", 0.1667, 0.5, 0.1075], ["Si", 0.3333, 0.8333, 0.1075], ["Si", 0.1667, 1.0, 0.1075], ["Si", 0.3333, 0.3333, 0.1075], ["Si", 0.5, 0.6667, 0.1075], ["Si", 0.5, 0.1667, 0.1075], ["Si", 0.6667, 0.5, 0.1075], ["Si", 0.8333, 0.8333, 0.1075], ["Si", 0.6667, 1.0, 0.1075], ["Si", 0.8333, 0.3333, 0.1075], ["Si", 0.0, 0.6667, 0.1075], ["Si", 0.0, 0.1667, 0.1075], ["C", 0.1667, 0.6667, 0.1209], ["C", 0.3333, 0.0, 0.1209], ["C", 0.1667, 0.1667, 0.1209], ["C", 0.3333, 0.5, 0.1209], ["C", 0.5, 0.8333, 0.1209], ["C", 0.5, 0.3333, 0.1209], ["C", 0.6667, 0.6667, 0.1209], ["C", 0.8333, 0.0, 0.1209], ["C", 0.6667, 0.1667, 0.1209], ["C", 0.8333, 0.5, 0.1209], ["C", 0.0, 0.8333, 0.1209], ["C", 0.0, 0.3333, 0.1209], ["Si", 0.1667, 0.6667, 0.1612], ["Si", 0.3333, 0.0, 0.1612], ["Si", 0.1667, 0.1667, 0.1612], ["Si", 0.3333, 0.5, 0.1612], ["Si", 0.5, 0.8333, 0.1612], ["Si", 0.5, 0.3333, 0.1612], ["Si", 0.6667, 0.6667, 0.1612], ["Si", 0.8333, 0.0, 0.1612], ["Si", 0.6667, 0.1667, 0.1612], ["Si", 0.8333, 0.5, 0.1612], ["Si", 0.0, 0.8333, 0.1612], ["Si", 0.0, 0.3333, 0.1612], ["C", 1.0, 0.5, 0.1745], ["C", 0.1667, 0.8333, 0.1745], ["C", 0.0, 0.0, 0.1745], ["C", 0.1667, 0.3333, 0.1745], ["C", 0.3333, 0.6667, 0.1745], ["C", 0.3333, 0.1667, 0.1745], ["C", 0.5, 0.5, 0.1745], ["C", 0.6667, 0.8333, 0.1745], ["C", 0.5, 1.0, 0.1745], ["C", 0.6667, 0.3333, 0.1745], ["C", 0.8333, 0.6667, 0.1745], ["C", 0.8333, 0.1667, 0.1745], ["Si", 1.0, 0.5, 0.2149], ["Si", 0.1667, 0.8333, 0.2149], ["Si", 0.0, 0.0, 0.2149], ["Si", 0.1667, 0.3333, 0.2149], ["Si", 0.3333, 0.6667, 0.2149], ["Si", 0.3333, 0.1667, 0.2149], ["Si", 0.5, 0.5, 0.2149], ["Si", 0.6667, 0.8333, 0.2149], ["Si", 0.5, 1.0, 0.2149], ["Si", 0.6667, 0.3333, 0.2149], ["Si", 0.8333, 0.6667, 0.2149], ["Si", 0.8333, 0.1667, 0.2149], ["C", 0.1667, 0.6667, 0.2284], ["C", 0.3333, 0.0, 0.2284], ["C", 0.1667, 0.1667, 0.2284], ["C", 0.3333, 0.5, 0.2284], ["C", 0.5, 0.8333, 0.2284], ["C", 0.5, 0.3333, 0.2284], ["C", 0.6667, 0.6667, 0.2284], ["C", 0.8333, 0.0, 0.2284], ["C", 0.6667, 0.1667, 0.2284], ["C", 0.8333, 0.5, 0.2284], ["C", 0.0, 0.8333, 0.2284], ["C", 0.0, 0.3333, 0.2284], ["H", 0.1667, 0.6667, 0.2512], ["H", 0.3333, 0.0, 0.2512], ["H", 0.1667, 0.1667, 0.2512], ["H", 0.3333, 0.5, 0.2512], ["H", 0.5, 0.8333, 0.2512], ["H", 0.5, 0.3333, 0.2512], ["H", 0.6667, 0.6667, 0.2512], ["H", 0.8333, 0.0, 0.2512], ["H", 0.6667, 0.1667, 0.2512], ["H", 0.8333, 0.5, 0.2512], ["H", 0.0, 0.8333, 0.2512], ["H", 0.0, 0.3333, 0.2512], ["O", 0.3425, 0.645, 0.6214], ["O", 0.6016, 0.1436, 0.8682], ["O", 0.8059, 0.1305, 0.6223], ["O", 0.9157, 0.3437, 0.663], ["O", 0.3448, 0.1225, 0.7685], ["Ge", 0.325, 0.0017, 0.6329], ["O", 0.2923, 0.588, 0.911], ["O", 0.7234, 0.4477, 0.6632], ["O", 0.8522, 0.1566, 0.9656], ["O", 0.3809, 0.9039, 0.9135], ["O", 0.806, 0.9148, 0.6689], ["O", 0.6238, 0.1293, 0.6762], ["O", 0.3206, 0.0117, 0.6692], ["O", 0.0015, 0.4919, 0.7693], ["O", 0.3335, 0.1579, 0.6188], ["O", 0.4127, 0.6332, 0.7279], ["Ti", 0.2404, 0.7188, 0.9014], ["Ti", 0.5745, 0.4647, 0.6844], ["Ti", 0.5686, 0.0245, 0.8977], ["O", 0.9288, 0.0935, 0.7506], ["O", 0.1809, 0.8505, 0.9662], ["O", 0.3963, 0.3912, 0.756], ["O", 0.9938, 0.9982, 0.9661], ["Ge", 0.856, 0.7991, 0.6866], ["O", 0.9884, 0.1872, 0.6933], ["Ti", 0.928, 0.6283, 0.7933], ["O", 0.3, 0.9796, 0.8217], ["O", 0.418, 0.4722, 0.6691], ["Ge", 0.2697, 0.8057, 0.8281], ["O", 0.2641, 0.5302, 0.7836], ["Ge", 0.9132, 0.922, 0.8201], ["O", 0.1393, 0.3937, 0.7308], ["O", 0.8797, 0.7474, 0.8112], ["O", 0.6947, 0.6448, 0.6972], ["O", 0.6706, 0.3341, 0.9667], ["O", 0.6831, 0.314, 0.6175], ["O", 0.8099, 0.662, 0.6182], ["Ge", 0.4545, 0.0088, 0.6908], ["O", 0.8563, 0.6637, 0.9634], ["O", 0.2067, 0.5424, 0.6803], ["O", 0.893, 0.9322, 0.8569], ["O", 0.6157, 0.4305, 0.8609], ["O", 0.6681, 0.8345, 0.618], ["Ge", 0.8669, 0.1276, 0.782], ["Ti", 0.7415, 0.2582, 0.6502], ["O", 0.958, 0.908, 0.7143], ["O", 0.367, 0.2886, 0.813], ["O", 0.3577, 0.1798, 0.8659], ["O", 0.9812, 0.538, 0.6223], ["Ti", 0.0743, 0.4592, 0.8045], ["O", 0.0855, 0.0451, 0.8061], ["O", 0.3345, 0.1564, 0.9668], ["Ge", 0.3535, 0.4958, 0.6363], ["Ti", 0.3179, 0.0028, 0.9459], ["Ge", 0.025, 0.5933, 0.7384], ["O", 0.9571, 0.7322, 0.6685], ["O", 0.479, 0.9982, 0.6194], ["Ti", 0.5433, 0.5334, 0.8792], ["O", 0.505, 0.3265, 0.7113], ["O", 0.2372, 0.7614, 0.8638], ["O", 0.6247, 0.9046, 0.8828], ["Ge", 0.8472, 0.0021, 0.9503], ["O", 0.1861, 0.3558, 0.9642], ["O", 0.9969, 0.4996, 0.965], ["O", 0.9839, 0.0032, 0.6193], ["O", 0.2038, 0.5062, 0.8332], ["O", 0.4397, 0.8391, 0.6883], ["O", 0.4197, 0.0517, 0.724], ["O", 0.5629, 0.208, 0.8178], ["O", 0.1728, 0.8491, 0.6191], ["Ge", 0.3547, 0.2145, 0.9028], ["O", 0.5043, 0.1999, 0.9175], ["Ge", 0.3874, 0.6052, 0.8206], ["O", 0.1924, 0.3489, 0.6217], ["O", 0.7969, 0.9686, 0.8025], ["Ge", 0.021, 0.0943, 0.7199], ["Ge", 0.6816, 0.2864, 0.9324], ["O", 0.2221, 0.0574, 0.9175], ["Ge", 0.7134, 0.3058, 0.7967], ["O", 0.0001, 0.2666, 0.8025], ["Ge", 0.2695, 0.1021, 0.8025], ["Ge", 0.312, 0.6805, 0.705], ["Ge", 0.8209, 0.9732, 0.6344], ["Ge", 0.2995, 0.4854, 0.7497], ["O", 0.208, 0.1646, 0.7199], ["O", 0.4642, 0.5952, 0.8545], ["O", 0.524, 0.587, 0.8014], ["Ti", 0.3303, 0.5074, 0.9447], ["O", 0.1106, 0.6858, 0.8087], ["O", 0.4144, 0.7831, 0.8169], ["O", 0.9477, 0.6865, 0.7558], ["O", 0.4816, 0.0114, 0.9652], ["O", 0.9376, 0.4664, 0.7116], ["O", 0.3346, 0.653, 0.9657], ["Ge", 0.7739, 0.8794, 0.8861], ["Ge", 0.3673, 0.1814, 0.7327], ["O", 0.4979, 0.4979, 0.6174], ["O", 0.4016, 0.3983, 0.9065], ["Ge", 0.9343, 0.5853, 0.9417], ["O", 0.6988, 0.6944, 0.8936], ["O", 0.8754, 0.9927, 0.9141], ["Ti", 0.0396, 0.3834, 0.6957], ["O", 0.8047, 0.4543, 0.9181], ["O", 0.8689, 0.4409, 0.8146], ["O", 0.0721, 0.6874, 0.9174], ["O", 0.7357, 0.182, 0.776], ["O", 0.4837, 0.5073, 0.9639], ["Ge", 0.5339, 0.2454, 0.8528], ["O", 0.6863, 0.8546, 0.964], ["Ge", 0.8754, 0.5895, 0.6436], ["O", 0.7115, 0.1459, 0.9216], ["O", 0.2, 0.7193, 0.7268], ["O", 0.6617, 0.4298, 0.781], ["Ge", 0.4919, 0.4202, 0.7888]]}, "definitions": "The barrier for holes is the channel's valence edge less the insulator's, and that for electrons is the insulator's conduction edge less the channel's. By our own rule, the glass's valence edge passes over one filled level for every 20 anions, which in oxides usually puts it 0.2 to 0.7 eV under the highest, and with nitrogen can put it further. Its conduction edge passes over up to as many empty levels that are spread over fewer than ten atoms.", "run_times": ["r²SCAN and HSE06 on the channel's crystal (8 atoms): 8 s on 16 vCPUs (Intel Xeon).", "melt, quench and vibrations of the glass with PET-MAD, 6 runs (111 atoms): 2,378 to 5,101 s each on 4 vCPUs (AMD EPYC).", "r²SCAN relaxation of the glass in the DFT code, 6 runs (111 atoms): 291 to 815 s each on 16 vCPUs (Intel Xeon).", "levels of the glass in the DFT code, once with HSE06 and twice with dielectric-dependent PBE0, 6 runs (111 atoms): 622 to 1,038 s each on 16 vCPUs (Intel Xeon).", "melt and quench of the insulator on the channel with PET-MAD, 10 runs (282 atoms): 1,176 to 2,653 s each on 16 vCPUs (AMD EPYC).", "r²SCAN relaxation of the stack in the DFT code, 10 runs (378 atoms): 269 to 548 s each on 16 vCPUs (Intel Xeon)."]}